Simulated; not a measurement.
{"series": "On chlorinated monoclinic HfO₂(-111), with 9.2 Cl per nm², HL hands one L to one Hf atom, and leaves with one of the surface's halogen atoms", "what_changes": "the ligand L", "about": "These values are gathered from the members' own records, and the series may have further members that aren't given here. A pair of members is compared in the methods that have both. The methods disagree on it if two put it in opposite orders, each by more than any stated margin, and it's otherwise too close to tell if one is within that margin. Signs are counted likewise. A percentage is null where the mean size is within the margin. Agreement between methods doesn't show that they're right.", "quantities": [{"quantity": "the barrier from the lowest earlier minimum on the surface to the saddle, in eV", "methods_and_checks": ["A model of a step in thermal atomic layer etching. Materials and reagents are varied systematically, so this pair needn't be a known or workable etch. A star marks what is bound to the surface. Each gas is the one written molecule, though some would condense or form dimers, as those of Al and Ga do strongly. Plane-wave PAW DFT on slabs in the DFT code, with no zero-point terms. A learned potential proposed the structures, r²SCAN+rVV10 converged them, and any other method is a single point on those. This sort missed our check against the temperatures at which chlorosilanes begin to exchange Cl for F on fluoride powders, which tests only an order. Over 14 cases, the path's highest point over the free reagent in r²SCAN+rVV10 put 16 of 22 like pairs (73%) in the measured order, where the mark was 75% and chance gives 50%. No other reagent or sort of surface was tested. Si(CH₃)₄, which doesn't react, lay above SiCl₄ on 5 of the 5 fluorides that have both values, where the mark was 5 of 6. No single step's measured barrier was found. RPBE has no dispersion term, so can put a state that dispersion binds, as it does a large adsorbed molecule, far too high. The methods' agreement is therefore also counted without it. A search with twice the effort and another seed led DFT to a highest saddle or a product over 0.1 eV lower in 8 of 28 repeated cases (by up to 1.19 eV), and to another sort of outcome in 3. On bare oxides alone, it found a lower one in 4 of 7. "], "members": [{"member": "Br", "note": "Cl* + HBr → Br* + HCl. H goes to a bridging Cl of the same Hf atom. It's on the prepared surface, which can rebuild to a lower form. Its own record lists a doubt.", "r²SCAN+rVV10": 1.56, "HSE06-D3(BJ)": 1.55, "rev-vdW-DF2": 1.47, "RPBE": 1.58, "ωB97M-V": 1.8}, {"member": "CF₃COO", "note": "No reliable value was found."}, {"member": "CH₃COO", "note": "Cl* + CH₃COOH → CH₃COO* + HCl. H goes to a bridging Cl of the same Hf atom. It's on the prepared surface, which can rebuild to a lower form. Its own record lists a doubt.", "r²SCAN+rVV10": 1.3, "HSE06-D3(BJ)": 1.34, "rev-vdW-DF2": 1.15, "RPBE": 0.83, "ωB97M-V": 1.51}, {"member": "HCOO", "note": "Cl* + HCOOH → HCOO* + HCl. H goes to a bridging Cl of the same Hf atom. It's on the prepared surface, which can rebuild to a lower form. Its own record lists a doubt.", "r²SCAN+rVV10": 1.19, "HSE06-D3(BJ)": 1.23, "rev-vdW-DF2": 1.07, "RPBE": 0.8, "ωB97M-V": 1.39}, {"member": "I", "note": "Cl* + HI → I* + HCl. H goes to a terminal Cl that isn't bonded to that Hf atom. A learned potential found a lower route with no saddle. In r²SCAN+rVV10 this path's own products lie 0.4 eV above the saddle. It's on the prepared surface, which can rebuild to a lower form. Its path's highest saddle is another motion's."}, {"member": "Me₂amd", "note": "Cl* + H(Me₂amd) → Me₂amd* + HCl. Me₂amd is N,N'-dimethylacetamidinate. H goes to a terminal Cl that isn't bonded to that Hf atom. A learned potential found a lower route with no saddle. The path also pulls the metal atom from its site. DFT also followed a path whose top lies 0.44 eV lower. In r²SCAN+rVV10 another proposed path, which the kept run didn't follow, has a saddle 2.0 eV lower. It's on the prepared surface, which can rebuild to a lower form. Its path's highest saddle is another motion's."}, {"member": "acac", "note": "Cl* + Hacac → acac* + HCl. acac is acetylacetonate. H goes to a terminal Cl that isn't bonded to that Hf atom. A learned potential found a lower route with no saddle. No path was converged up to one of its minima, so a higher saddle may lie there. In r²SCAN+rVV10 another proposed path, which the kept run didn't follow, has a saddle 0.3 eV lower. It's on the prepared surface, which can rebuild to a lower form. Its own record lists a doubt.", "r²SCAN+rVV10": 1.36, "HSE06-D3(BJ)": 1.39, "rev-vdW-DF2": 1.26, "RPBE": 1.61, "ωB97M-V": 1.46}, {"member": "acnac", "note": "Cl* + Hacnac → acnac* + HCl. acnac is 4-iminopent-2-en-2-olate. H goes to a terminal Cl that isn't bonded to that Hf atom. It's on the prepared surface, which can rebuild to a lower form. No path was found."}, {"member": "dmae", "note": "Cl* + Hdmae → dmae* + HCl. dmae is 2-dimethylaminoethoxide. H goes to a bridging Cl of the same Hf atom. It's on the prepared surface, which can rebuild to a lower form. Its own record lists a doubt.", "r²SCAN+rVV10": 1.35, "HSE06-D3(BJ)": 1.4, "rev-vdW-DF2": 1.17, "RPBE": 0.82, "ωB97M-V": 1.58}, {"member": "hfac", "note": "Cl* + Hhfac → hfac* + HCl. hfac is hexafluoroacetylacetonate. H goes to a terminal Cl that isn't bonded to that Hf atom. A learned potential found a lower route with no saddle. It's on the prepared surface, which can rebuild to a lower form. Its own record lists a doubt. Its saddle is very loose, or another motion's.", "r²SCAN+rVV10": 1.37, "HSE06-D3(BJ)": 1.42, "rev-vdW-DF2": 1.31, "RPBE": 1.81, "ωB97M-V": 1.43}, {"member": "tfac", "note": "Cl* + Htfac → tfac* + HCl. tfac is trifluoroacetylacetonate. H goes to a terminal Cl that isn't bonded to that Hf atom. A learned potential found a lower route with no saddle. No path was converged up to one of its minima, so a higher saddle may lie there. It's on the prepared surface, which can rebuild to a lower form. Its own record lists a doubt.", "r²SCAN+rVV10": 1.43, "HSE06-D3(BJ)": 1.51, "rev-vdW-DF2": 1.36, "RPBE": 1.75, "ωB97M-V": 1.55}], "agreement": {"margin": 0.03, "all methods but RPBE": {"on_each_member's_sign": {"agree": 7, "disagree": 0}, "on_each_pair's_order": {"agree": 14, "disagree": 4, "too_close_to_tell": 3}}, "all methods": {"on_each_member's_sign": {"agree": 7, "disagree": 0}, "on_each_pair's_order": {"agree": 8, "disagree": 7, "too_close_to_tell": 6}}, "HSE06-D3(BJ) against r²SCAN+rVV10": {"on_each_member's_sign": {"agree": 7, "disagree": 0}, "on_each_pair's_order": {"agree": 18, "disagree": 0, "too_close_to_tell": 3}, "mean_difference": 0.04, "mean_absolute_difference_as_percent_of_the_mean_size": 3.1, "mean_absolute_difference_in_changes_between_members_as_percent_of_their_mean_size": 23.0}, "rev-vdW-DF2 against r²SCAN+rVV10": {"on_each_member's_sign": {"agree": 7, "disagree": 0}, "on_each_pair's_order": {"agree": 17, "disagree": 0, "too_close_to_tell": 4}, "mean_difference": -0.11, "mean_absolute_difference_as_percent_of_the_mean_size": 8.1, "mean_absolute_difference_in_changes_between_members_as_percent_of_their_mean_size": 39.6}, "ωB97M-V against r²SCAN+rVV10": {"on_each_member's_sign": {"agree": 7, "disagree": 0}, "on_each_pair's_order": {"agree": 15, "disagree": 2, "too_close_to_tell": 4}, "mean_difference": 0.166, "mean_absolute_difference_as_percent_of_the_mean_size": 12.1, "mean_absolute_difference_in_changes_between_members_as_percent_of_their_mean_size": 64.0}, "RPBE against r²SCAN+rVV10": {"on_each_member's_sign": {"agree": 7, "disagree": 0}, "on_each_pair's_order": {"agree": 11, "disagree": 3, "too_close_to_tell": 7}, "mean_difference": -0.0514, "mean_absolute_difference_as_percent_of_the_mean_size": 25.3, "mean_absolute_difference_in_changes_between_members_as_percent_of_their_mean_size": 369.1}}}, {"quantity": "the largest rise on the whole way from the reactants to the products, any desorption included, in eV", "methods_and_checks": ["A model of a step in thermal atomic layer etching. Materials and reagents are varied systematically, so this pair needn't be a known or workable etch. A star marks what is bound to the surface. Each gas is the one written molecule, though some would condense or form dimers, as those of Al and Ga do strongly. Plane-wave PAW DFT on slabs in the DFT code, with no zero-point terms. A learned potential proposed the structures, r²SCAN+rVV10 converged them, and any other method is a single point on those. This sort missed our check against the temperatures at which chlorosilanes begin to exchange Cl for F on fluoride powders, which tests only an order. Over 14 cases, the path's highest point over the free reagent in r²SCAN+rVV10 put 16 of 22 like pairs (73%) in the measured order, where the mark was 75% and chance gives 50%. No other reagent or sort of surface was tested. Si(CH₃)₄, which doesn't react, lay above SiCl₄ on 5 of the 5 fluorides that have both values, where the mark was 5 of 6. No single step's measured barrier was found. RPBE has no dispersion term, so can put a state that dispersion binds, as it does a large adsorbed molecule, far too high. The methods' agreement is therefore also counted without it. A search with twice the effort and another seed led DFT to a highest saddle or a product over 0.1 eV lower in 8 of 28 repeated cases (by up to 1.19 eV), and to another sort of outcome in 3. On bare oxides alone, it found a lower one in 4 of 7. "], "members": [{"member": "Br", "note": "Cl* + HBr → Br* + HCl. H goes to a bridging Cl of the same Hf atom. It's on the prepared surface, which can rebuild to a lower form. Its own record lists a doubt.", "r²SCAN+rVV10": 1.56, "HSE06-D3(BJ)": 1.55, "rev-vdW-DF2": 1.47, "RPBE": 1.62, "ωB97M-V": 1.8}, {"member": "CF₃COO", "note": "No reliable value was found."}, {"member": "CH₃COO", "note": "Cl* + CH₃COOH → CH₃COO* + HCl. H goes to a bridging Cl of the same Hf atom. It's on the prepared surface, which can rebuild to a lower form. Its own record lists a doubt.", "r²SCAN+rVV10": 1.3, "HSE06-D3(BJ)": 1.34, "rev-vdW-DF2": 1.15, "RPBE": 1.17, "ωB97M-V": 1.51}, {"member": "HCOO", "note": "Cl* + HCOOH → HCOO* + HCl. H goes to a bridging Cl of the same Hf atom. It's on the prepared surface, which can rebuild to a lower form. Its own record lists a doubt.", "r²SCAN+rVV10": 1.19, "HSE06-D3(BJ)": 1.23, "rev-vdW-DF2": 1.07, "RPBE": 1.19, "ωB97M-V": 1.39}, {"member": "I", "note": "Cl* + HI → I* + HCl. H goes to a terminal Cl that isn't bonded to that Hf atom. A learned potential found a lower route with no saddle. In r²SCAN+rVV10 this path's own products lie 0.4 eV above the saddle. It's on the prepared surface, which can rebuild to a lower form. Its path ends far above the lowest product."}, {"member": "Me₂amd", "note": "Cl* + H(Me₂amd) → Me₂amd* + HCl. Me₂amd is N,N'-dimethylacetamidinate. H goes to a terminal Cl that isn't bonded to that Hf atom. A learned potential found a lower route with no saddle. The path also pulls the metal atom from its site. DFT also followed a path whose top lies 0.44 eV lower. In r²SCAN+rVV10 another proposed path, which the kept run didn't follow, has a saddle 2.0 eV lower. It's on the prepared surface, which can rebuild to a lower form. Its path's highest saddle is another motion's."}, {"member": "acac", "note": "Cl* + Hacac → acac* + HCl. acac is acetylacetonate. H goes to a terminal Cl that isn't bonded to that Hf atom. A learned potential found a lower route with no saddle. No path was converged up to one of its minima, so a higher saddle may lie there. In r²SCAN+rVV10 another proposed path, which the kept run didn't follow, has a saddle 0.3 eV lower. It's on the prepared surface, which can rebuild to a lower form. Its own record lists a doubt.", "r²SCAN+rVV10": 1.36, "HSE06-D3(BJ)": 1.39, "rev-vdW-DF2": 1.26, "RPBE": 1.9, "ωB97M-V": 1.46}, {"member": "acnac", "note": "Cl* + Hacnac → acnac* + HCl. acnac is 4-iminopent-2-en-2-olate. H goes to a terminal Cl that isn't bonded to that Hf atom. It's on the prepared surface, which can rebuild to a lower form. No path was found."}, {"member": "dmae", "note": "Cl* + Hdmae → dmae* + HCl. dmae is 2-dimethylaminoethoxide. H goes to a bridging Cl of the same Hf atom. It's on the prepared surface, which can rebuild to a lower form. Its own record lists a doubt.", "r²SCAN+rVV10": 1.35, "HSE06-D3(BJ)": 1.4, "rev-vdW-DF2": 1.17, "RPBE": 1.37, "ωB97M-V": 1.58}, {"member": "hfac", "note": "Cl* + Hhfac → hfac* + HCl. hfac is hexafluoroacetylacetonate. H goes to a terminal Cl that isn't bonded to that Hf atom. A learned potential found a lower route with no saddle. It's on the prepared surface, which can rebuild to a lower form. Its own record lists a doubt. Its saddle is very loose, or another motion's.", "r²SCAN+rVV10": 1.37, "HSE06-D3(BJ)": 1.42, "rev-vdW-DF2": 1.31, "RPBE": 2.12, "ωB97M-V": 1.43}, {"member": "tfac", "note": "Cl* + Htfac → tfac* + HCl. tfac is trifluoroacetylacetonate. H goes to a terminal Cl that isn't bonded to that Hf atom. A learned potential found a lower route with no saddle. No path was converged up to one of its minima, so a higher saddle may lie there. It's on the prepared surface, which can rebuild to a lower form. Its own record lists a doubt.", "r²SCAN+rVV10": 1.43, "HSE06-D3(BJ)": 1.51, "rev-vdW-DF2": 1.36, "RPBE": 2.03, "ωB97M-V": 1.55}], "agreement": {"margin": 0.03, "all methods but RPBE": {"on_each_member's_sign": {"agree": 7, "disagree": 0}, "on_each_pair's_order": {"agree": 14, "disagree": 4, "too_close_to_tell": 3}}, "all methods": {"on_each_member's_sign": {"agree": 7, "disagree": 0}, "on_each_pair's_order": {"agree": 9, "disagree": 8, "too_close_to_tell": 4}}, "HSE06-D3(BJ) against r²SCAN+rVV10": {"on_each_member's_sign": {"agree": 7, "disagree": 0}, "on_each_pair's_order": {"agree": 18, "disagree": 0, "too_close_to_tell": 3}, "mean_difference": 0.04, "mean_absolute_difference_as_percent_of_the_mean_size": 3.1, "mean_absolute_difference_in_changes_between_members_as_percent_of_their_mean_size": 23.0}, "rev-vdW-DF2 against r²SCAN+rVV10": {"on_each_member's_sign": {"agree": 7, "disagree": 0}, "on_each_pair's_order": {"agree": 17, "disagree": 0, "too_close_to_tell": 4}, "mean_difference": -0.11, "mean_absolute_difference_as_percent_of_the_mean_size": 8.1, "mean_absolute_difference_in_changes_between_members_as_percent_of_their_mean_size": 39.6}, "ωB97M-V against r²SCAN+rVV10": {"on_each_member's_sign": {"agree": 7, "disagree": 0}, "on_each_pair's_order": {"agree": 15, "disagree": 2, "too_close_to_tell": 4}, "mean_difference": 0.166, "mean_absolute_difference_as_percent_of_the_mean_size": 12.1, "mean_absolute_difference_in_changes_between_members_as_percent_of_their_mean_size": 64.0}, "RPBE against r²SCAN+rVV10": {"on_each_member's_sign": {"agree": 7, "disagree": 0}, "on_each_pair's_order": {"agree": 13, "disagree": 4, "too_close_to_tell": 4}, "mean_difference": 0.263, "mean_absolute_difference_as_percent_of_the_mean_size": 22.0, "mean_absolute_difference_in_changes_between_members_as_percent_of_their_mean_size": 313.7}}}, {"quantity": "the saddle's energy from the gas, in eV", "methods_and_checks": ["A model of a step in thermal atomic layer etching. Materials and reagents are varied systematically, so this pair needn't be a known or workable etch. A star marks what is bound to the surface. Each gas is the one written molecule, though some would condense or form dimers, as those of Al and Ga do strongly. Plane-wave PAW DFT on slabs in the DFT code, with no zero-point terms. A learned potential proposed the structures, r²SCAN+rVV10 converged them, and any other method is a single point on those. This sort missed our check against the temperatures at which chlorosilanes begin to exchange Cl for F on fluoride powders, which tests only an order. Over 14 cases, the path's highest point over the free reagent in r²SCAN+rVV10 put 16 of 22 like pairs (73%) in the measured order, where the mark was 75% and chance gives 50%. No other reagent or sort of surface was tested. Si(CH₃)₄, which doesn't react, lay above SiCl₄ on 5 of the 5 fluorides that have both values, where the mark was 5 of 6. No single step's measured barrier was found. RPBE has no dispersion term, so can put a state that dispersion binds, as it does a large adsorbed molecule, far too high. The methods' agreement is therefore also counted without it. A search with twice the effort and another seed led DFT to a highest saddle or a product over 0.1 eV lower in 8 of 28 repeated cases (by up to 1.19 eV), and to another sort of outcome in 3. On bare oxides alone, it found a lower one in 4 of 7. "], "members": [{"member": "Br", "note": "Cl* + HBr → Br* + HCl. H goes to a bridging Cl of the same Hf atom. It's on the prepared surface, which can rebuild to a lower form. Its own record lists a doubt.", "r²SCAN+rVV10": 1.29, "HSE06-D3(BJ)": 1.2, "rev-vdW-DF2": 1.22, "RPBE": 1.62, "ωB97M-V": 1.52}, {"member": "CF₃COO", "note": "No reliable value was found."}, {"member": "CH₃COO", "note": "Cl* + CH₃COOH → CH₃COO* + HCl. H goes to a bridging Cl of the same Hf atom. It's on the prepared surface, which can rebuild to a lower form. Its own record lists a doubt.", "r²SCAN+rVV10": 0.63, "HSE06-D3(BJ)": 0.7, "rev-vdW-DF2": 0.6, "RPBE": 1.17, "ωB97M-V": 0.84}, {"member": "HCOO", "note": "Cl* + HCOOH → HCOO* + HCl. H goes to a bridging Cl of the same Hf atom. It's on the prepared surface, which can rebuild to a lower form. Its own record lists a doubt.", "r²SCAN+rVV10": 0.68, "HSE06-D3(BJ)": 0.77, "rev-vdW-DF2": 0.68, "RPBE": 1.19, "ωB97M-V": 0.89}, {"member": "I", "note": "Cl* + HI → I* + HCl. H goes to a terminal Cl that isn't bonded to that Hf atom. A learned potential found a lower route with no saddle. In r²SCAN+rVV10 this path's own products lie 0.4 eV above the saddle. It's on the prepared surface, which can rebuild to a lower form. Its path's highest saddle is another motion's."}, {"member": "Me₂amd", "note": "Cl* + H(Me₂amd) → Me₂amd* + HCl. Me₂amd is N,N'-dimethylacetamidinate. H goes to a terminal Cl that isn't bonded to that Hf atom. A learned potential found a lower route with no saddle. The path also pulls the metal atom from its site. DFT also followed a path whose top lies 0.44 eV lower. In r²SCAN+rVV10 another proposed path, which the kept run didn't follow, has a saddle 2.0 eV lower. It's on the prepared surface, which can rebuild to a lower form. Its path's highest saddle is another motion's."}, {"member": "acac", "note": "Cl* + Hacac → acac* + HCl. acac is acetylacetonate. H goes to a terminal Cl that isn't bonded to that Hf atom. A learned potential found a lower route with no saddle. No path was converged up to one of its minima, so a higher saddle may lie there. In r²SCAN+rVV10 another proposed path, which the kept run didn't follow, has a saddle 0.3 eV lower. It's on the prepared surface, which can rebuild to a lower form. Its own record lists a doubt.", "r²SCAN+rVV10": 0.8, "HSE06-D3(BJ)": 0.78, "rev-vdW-DF2": 0.79, "RPBE": 1.9, "ωB97M-V": 0.83}, {"member": "acnac", "note": "Cl* + Hacnac → acnac* + HCl. acnac is 4-iminopent-2-en-2-olate. H goes to a terminal Cl that isn't bonded to that Hf atom. It's on the prepared surface, which can rebuild to a lower form. No path was found."}, {"member": "dmae", "note": "Cl* + Hdmae → dmae* + HCl. dmae is 2-dimethylaminoethoxide. H goes to a bridging Cl of the same Hf atom. It's on the prepared surface, which can rebuild to a lower form. Its own record lists a doubt.", "r²SCAN+rVV10": 0.6, "HSE06-D3(BJ)": 0.65, "rev-vdW-DF2": 0.53, "RPBE": 1.37, "ωB97M-V": 0.76}, {"member": "hfac", "note": "Cl* + Hhfac → hfac* + HCl. hfac is hexafluoroacetylacetonate. H goes to a terminal Cl that isn't bonded to that Hf atom. A learned potential found a lower route with no saddle. It's on the prepared surface, which can rebuild to a lower form. Its own record lists a doubt. Its saddle is very loose, or another motion's.", "r²SCAN+rVV10": 0.82, "HSE06-D3(BJ)": 0.89, "rev-vdW-DF2": 0.86, "RPBE": 2.12, "ωB97M-V": 0.84}, {"member": "tfac", "note": "Cl* + Htfac → tfac* + HCl. tfac is trifluoroacetylacetonate. H goes to a terminal Cl that isn't bonded to that Hf atom. A learned potential found a lower route with no saddle. No path was converged up to one of its minima, so a higher saddle may lie there. It's on the prepared surface, which can rebuild to a lower form. Its own record lists a doubt.", "r²SCAN+rVV10": 0.88, "HSE06-D3(BJ)": 0.93, "rev-vdW-DF2": 0.9, "RPBE": 2.03, "ωB97M-V": 0.93}], "agreement": {"margin": 0.03, "all methods but RPBE": {"on_each_member's_sign": {"agree": 7, "disagree": 0}, "on_each_pair's_order": {"agree": 15, "disagree": 2, "too_close_to_tell": 4}}, "all methods": {"on_each_member's_sign": {"agree": 7, "disagree": 0}, "on_each_pair's_order": {"agree": 9, "disagree": 8, "too_close_to_tell": 4}}, "HSE06-D3(BJ) against r²SCAN+rVV10": {"on_each_member's_sign": {"agree": 7, "disagree": 0}, "on_each_pair's_order": {"agree": 18, "disagree": 0, "too_close_to_tell": 3}, "mean_difference": 0.0314, "mean_absolute_difference_as_percent_of_the_mean_size": 7.7, "mean_absolute_difference_in_changes_between_members_as_percent_of_their_mean_size": 27.3}, "rev-vdW-DF2 against r²SCAN+rVV10": {"on_each_member's_sign": {"agree": 7, "disagree": 0}, "on_each_pair's_order": {"agree": 19, "disagree": 0, "too_close_to_tell": 2}, "mean_difference": -0.0171, "mean_absolute_difference_as_percent_of_the_mean_size": 4.2, "mean_absolute_difference_in_changes_between_members_as_percent_of_their_mean_size": 19.9}, "ωB97M-V against r²SCAN+rVV10": {"on_each_member's_sign": {"agree": 7, "disagree": 0}, "on_each_pair's_order": {"agree": 15, "disagree": 2, "too_close_to_tell": 4}, "mean_difference": 0.13, "mean_absolute_difference_as_percent_of_the_mean_size": 16.0, "mean_absolute_difference_in_changes_between_members_as_percent_of_their_mean_size": 42.4}, "RPBE against r²SCAN+rVV10": {"on_each_member's_sign": {"agree": 7, "disagree": 0}, "on_each_pair's_order": {"agree": 13, "disagree": 5, "too_close_to_tell": 3}, "mean_difference": 0.814, "mean_absolute_difference_as_percent_of_the_mean_size": 100.0, "mean_absolute_difference_in_changes_between_members_as_percent_of_their_mean_size": 175.3}}}, {"quantity": "the adsorption energy, in eV", "methods_and_checks": ["A model of a step in thermal atomic layer etching. Materials and reagents are varied systematically, so this pair needn't be a known or workable etch. A star marks what is bound to the surface. Each gas is the one written molecule, though some would condense or form dimers, as those of Al and Ga do strongly. Plane-wave PAW DFT on slabs in the DFT code, with no zero-point terms. A learned potential proposed the structures, r²SCAN+rVV10 converged them, and any other method is a single point on those. This sort missed our check against the temperatures at which chlorosilanes begin to exchange Cl for F on fluoride powders, which tests only an order. Over 14 cases, the path's highest point over the free reagent in r²SCAN+rVV10 put 16 of 22 like pairs (73%) in the measured order, where the mark was 75% and chance gives 50%. No other reagent or sort of surface was tested. Si(CH₃)₄, which doesn't react, lay above SiCl₄ on 5 of the 5 fluorides that have both values, where the mark was 5 of 6. No single step's measured barrier was found. RPBE has no dispersion term, so can put a state that dispersion binds, as it does a large adsorbed molecule, far too high. The methods' agreement is therefore also counted without it. A search with twice the effort and another seed led DFT to a highest saddle or a product over 0.1 eV lower in 8 of 28 repeated cases (by up to 1.19 eV), and to another sort of outcome in 3. On bare oxides alone, it found a lower one in 4 of 7. "], "members": [{"member": "Br", "note": "Cl* + HBr → Br* + HCl. It's on the prepared surface, which can rebuild to a lower form. Its own record lists a doubt.", "r²SCAN+rVV10": -0.28, "HSE06-D3(BJ)": -0.35, "rev-vdW-DF2": -0.26, "RPBE": 0.06, "ωB97M-V": -0.27}, {"member": "CF₃COO", "note": "Cl* + CF₃COOH → CF₃COO* + HCl. It's on the prepared surface, which can rebuild to a lower form. Its own record lists a doubt.", "r²SCAN+rVV10": -0.53, "HSE06-D3(BJ)": -0.53, "rev-vdW-DF2": -0.46, "RPBE": 0.05, "ωB97M-V": -0.54}, {"member": "CH₃COO", "note": "Cl* + CH₃COOH → CH₃COO* + HCl. It's on the prepared surface, which can rebuild to a lower form. Its own record lists a doubt.", "r²SCAN+rVV10": -0.67, "HSE06-D3(BJ)": -0.64, "rev-vdW-DF2": -0.55, "RPBE": 0.34, "ωB97M-V": -0.68}, {"member": "HCOO", "note": "Cl* + HCOOH → HCOO* + HCl. It's on the prepared surface, which can rebuild to a lower form. Its own record lists a doubt.", "r²SCAN+rVV10": -0.51, "HSE06-D3(BJ)": -0.46, "rev-vdW-DF2": -0.39, "RPBE": 0.39, "ωB97M-V": -0.5}, {"member": "I", "note": "Cl* + HI → I* + HCl. It's on the prepared surface, which can rebuild to a lower form. Its own record lists a doubt.", "r²SCAN+rVV10": -0.26, "HSE06-D3(BJ)": -0.37, "rev-vdW-DF2": -0.24, "RPBE": 0.08, "ωB97M-V": -0.27}, {"member": "Me₂amd", "note": "Cl* + H(Me₂amd) → Me₂amd* + HCl. Me₂amd is N,N'-dimethylacetamidinate. It's on the prepared surface, which can rebuild to a lower form. Its own record lists a doubt.", "r²SCAN+rVV10": -0.54, "HSE06-D3(BJ)": -0.63, "rev-vdW-DF2": -0.48, "RPBE": 0.28, "ωB97M-V": -0.62}, {"member": "acac", "note": "Cl* + Hacac → acac* + HCl. acac is acetylacetonate. It's on the prepared surface, which can rebuild to a lower form. Its own record lists a doubt.", "r²SCAN+rVV10": -0.56, "HSE06-D3(BJ)": -0.62, "rev-vdW-DF2": -0.48, "RPBE": 0.3, "ωB97M-V": -0.63}, {"member": "acnac", "note": "Cl* + Hacnac → acnac* + HCl. acnac is 4-iminopent-2-en-2-olate. It's on the prepared surface, which can rebuild to a lower form. Its own record lists a doubt.", "r²SCAN+rVV10": -0.64, "HSE06-D3(BJ)": -0.7, "rev-vdW-DF2": -0.55, "RPBE": 0.26, "ωB97M-V": -0.71}, {"member": "dmae", "note": "Cl* + Hdmae → dmae* + HCl. dmae is 2-dimethylaminoethoxide. It's on the prepared surface, which can rebuild to a lower form. Its own record lists a doubt.", "r²SCAN+rVV10": -0.75, "HSE06-D3(BJ)": -0.75, "rev-vdW-DF2": -0.64, "RPBE": 0.55, "ωB97M-V": -0.82}, {"member": "hfac", "note": "Cl* + Hhfac → hfac* + HCl. hfac is hexafluoroacetylacetonate. It's on the prepared surface, which can rebuild to a lower form. Its own record lists a doubt.", "r²SCAN+rVV10": -0.55, "HSE06-D3(BJ)": -0.53, "rev-vdW-DF2": -0.45, "RPBE": 0.31, "ωB97M-V": -0.59}, {"member": "tfac", "note": "Cl* + Htfac → tfac* + HCl. tfac is trifluoroacetylacetonate. It's on the prepared surface, which can rebuild to a lower form. Its own record lists a doubt.", "r²SCAN+rVV10": -0.55, "HSE06-D3(BJ)": -0.58, "rev-vdW-DF2": -0.46, "RPBE": 0.28, "ωB97M-V": -0.62}], "agreement": {"margin": 0.03, "all methods but RPBE": {"on_each_member's_sign": {"agree": 11, "disagree": 0}, "on_each_pair's_order": {"agree": 39, "disagree": 0, "too_close_to_tell": 16}}, "all methods": {"on_each_member's_sign": {"agree": 0, "disagree": 11}, "on_each_pair's_order": {"agree": 7, "disagree": 33, "too_close_to_tell": 15}}, "HSE06-D3(BJ) against r²SCAN+rVV10": {"on_each_member's_sign": {"agree": 11, "disagree": 0}, "on_each_pair's_order": {"agree": 39, "disagree": 0, "too_close_to_tell": 16}, "mean_difference": -0.0291, "mean_absolute_difference_as_percent_of_the_mean_size": 8.9, "mean_absolute_difference_in_changes_between_members_as_percent_of_their_mean_size": 38.7}, "rev-vdW-DF2 against r²SCAN+rVV10": {"on_each_member's_sign": {"agree": 11, "disagree": 0}, "on_each_pair's_order": {"agree": 41, "disagree": 0, "too_close_to_tell": 14}, "mean_difference": 0.08, "mean_absolute_difference_as_percent_of_the_mean_size": 15.1, "mean_absolute_difference_in_changes_between_members_as_percent_of_their_mean_size": 25.1}, "ωB97M-V against r²SCAN+rVV10": {"on_each_member's_sign": {"agree": 11, "disagree": 0}, "on_each_pair's_order": {"agree": 41, "disagree": 0, "too_close_to_tell": 14}, "mean_difference": -0.0373, "mean_absolute_difference_as_percent_of_the_mean_size": 7.7, "mean_absolute_difference_in_changes_between_members_as_percent_of_their_mean_size": 25.3}, "RPBE against r²SCAN+rVV10": {"on_each_member's_sign": {"agree": 0, "disagree": 11}, "on_each_pair's_order": {"agree": 7, "disagree": 29, "too_close_to_tell": 19}, "mean_difference": 0.795, "mean_absolute_difference_as_percent_of_the_mean_size": 149.7, "mean_absolute_difference_in_changes_between_members_as_percent_of_their_mean_size": 193.1}}}, {"quantity": "the reaction energy, in eV", "methods_and_checks": ["A model of a step in thermal atomic layer etching. Materials and reagents are varied systematically, so this pair needn't be a known or workable etch. A star marks what is bound to the surface. Each gas is the one written molecule, though some would condense or form dimers, as those of Al and Ga do strongly. Plane-wave PAW DFT on slabs in the DFT code, with no zero-point terms. A learned potential proposed the structures, r²SCAN+rVV10 converged them, and any other method is a single point on those. This sort missed our check against the temperatures at which chlorosilanes begin to exchange Cl for F on fluoride powders, which tests only an order. Over 14 cases, the path's highest point over the free reagent in r²SCAN+rVV10 put 16 of 22 like pairs (73%) in the measured order, where the mark was 75% and chance gives 50%. No other reagent or sort of surface was tested. Si(CH₃)₄, which doesn't react, lay above SiCl₄ on 5 of the 5 fluorides that have both values, where the mark was 5 of 6. No single step's measured barrier was found. RPBE has no dispersion term, so can put a state that dispersion binds, as it does a large adsorbed molecule, far too high. The methods' agreement is therefore also counted without it. A search with twice the effort and another seed led DFT to a highest saddle or a product over 0.1 eV lower in 8 of 28 repeated cases (by up to 1.19 eV), and to another sort of outcome in 3. On bare oxides alone, it found a lower one in 4 of 7. "], "members": [{"member": "Br", "note": "No reliable value was found."}, {"member": "CF₃COO", "note": "Cl* + CF₃COOH → CF₃COO* + HCl. It's on the prepared surface, which can rebuild to a lower form. The surface after is in the lowest form that was found with the ligand on that atom, and not the path's own. Its own record lists a doubt.", "r²SCAN+rVV10": -0.49, "rev-vdW-DF2": -0.36, "RPBE": 0.19, "HSE06-D3(BJ)": -0.26, "ωB97M-V": -0.52}, {"member": "CH₃COO", "note": "Cl* + CH₃COOH → CH₃COO* + HCl. It's on the prepared surface, which can rebuild to a lower form. The surface after is in the lowest form that was found with the ligand on that atom, and not the path's own. Its own record lists a doubt.", "r²SCAN+rVV10": -0.74, "rev-vdW-DF2": -0.62, "RPBE": -0.09, "HSE06-D3(BJ)": -0.56, "ωB97M-V": -0.8}, {"member": "HCOO", "note": "No reliable value was found."}, {"member": "I", "note": "No reliable value was found."}, {"member": "Me₂amd", "note": "No reliable value was found."}, {"member": "acac", "note": "No reliable value was found."}, {"member": "acnac", "note": "No reliable value was found."}, {"member": "dmae", "note": "No reliable value was found."}, {"member": "hfac", "note": "No reliable value was found."}, {"member": "tfac", "note": "No reliable value was found."}], "agreement": {"margin": 0.03, "all methods but RPBE": {"on_each_member's_sign": {"agree": 2, "disagree": 0}, "on_each_pair's_order": {"agree": 1, "disagree": 0}}, "all methods": {"on_each_member's_sign": {"agree": 1, "disagree": 1}, "on_each_pair's_order": {"agree": 1, "disagree": 0}}, "rev-vdW-DF2 against r²SCAN+rVV10": {"on_each_member's_sign": {"agree": 2, "disagree": 0}, "on_each_pair's_order": {"agree": 1, "disagree": 0}, "mean_difference": 0.125, "mean_absolute_difference_as_percent_of_the_mean_size": 20.3, "mean_absolute_difference_in_changes_between_members_as_percent_of_their_mean_size": 4.0}, "HSE06-D3(BJ) against r²SCAN+rVV10": {"on_each_member's_sign": {"agree": 2, "disagree": 0}, "on_each_pair's_order": {"agree": 1, "disagree": 0}, "mean_difference": 0.205, "mean_absolute_difference_as_percent_of_the_mean_size": 33.3, "mean_absolute_difference_in_changes_between_members_as_percent_of_their_mean_size": 20.0}, "ωB97M-V against r²SCAN+rVV10": {"on_each_member's_sign": {"agree": 2, "disagree": 0}, "on_each_pair's_order": {"agree": 1, "disagree": 0}, "mean_difference": -0.045, "mean_absolute_difference_as_percent_of_the_mean_size": 7.3, "mean_absolute_difference_in_changes_between_members_as_percent_of_their_mean_size": 12.0}, "RPBE against r²SCAN+rVV10": {"on_each_member's_sign": {"agree": 1, "disagree": 1}, "on_each_pair's_order": {"agree": 1, "disagree": 0}, "mean_difference": 0.665, "mean_absolute_difference_as_percent_of_the_mean_size": 108.1, "mean_absolute_difference_in_changes_between_members_as_percent_of_their_mean_size": 12.0}}}]}